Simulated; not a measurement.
{"formula": "K2HgGeO4", "space_group": "I-4", "property": "spin–orbit splittings at the band edges", "method": {"name": "r²SCAN with spin–orbit coupling", "program": "dft", "known_error": "In our tests on 11 semiconductors with no atom heavier than tellurium, r²SCAN's split-off energies were typically 5% under the measured ones (in Carrier and Wei, arXiv:cond-mat/0403409), while its gaps are usually too narrow, and its spin splittings have had only one test against measurement (Sakano et al., arXiv:1205.3005)."}, "notes": ["The bands, and so the gap, were made self-consistent with spin–orbit coupling, with no atom moved.", "Coordinates of k are in the reciprocal axes of the conventional cell.", "The remaining notes are on the crystal's structure and ground state.", "The gap in r²SCAN is typically 20 to 30% too narrow, by our tests."], "structure": {"cell": {"a": 6.071, "c": 7.26}, "sites": [["K", "2a", 0, 0, 0], ["K", "2c", 0, 0.5, 0.25], ["Hg", "2b", 0, 0, 0.5], ["Ge", "2d", 0, 0.5, 0.75], ["O", "8g", 0.1497, 0.3054, 0.6193]], "relaxed_in": "r²SCAN", "starting_structure": "a calculated one from the Alexandria database"}, "values": {"r²SCAN_gap_without_the_coupling_eV": 1.93, "r²SCAN_gap_with_the_coupling_eV": 1.88, "valence_top_at": "near k = (0.13, 0.12, 1)", "conduction_bottom_at": "Γ", "valence_spin_splitting_meV": 31, "conduction_spin_splitting_meV": 0, "conduction_spin_splitting_coefficient_α_eV_Å": "under 0.05"}, "ground_state": {"method": "r²SCAN", "program": "dft", "energy_above_hull_meV_per_atom": 28, "magnetic_order": "none"}, "notes_on_the_results": {"notes": ["Without the coupling, neither edge is a threefold level that lies clear of the other bands, so no split-off energy is given.", "Spins at the valence edge: the band's two branches lie 31 meV apart. The edge lies 0.183 Å⁻¹ from the zone-boundary point k = (0, 0, 1), where time reversal makes them meet, and 18 meV higher than the band there. The mean of the two branches is higher at the edge too, and without the coupling the edge already lies 0.18 Å⁻¹ from that point. So it has been moved by something besides the splitting, and no linear coefficient describes it. Close to that point the band's branches part by 2αk, with α of 0.10 eV Å across [0 0 1] and next to nothing along it, which doesn't count as the edge's.", "Spins at the conduction edge: the band's two branches lie within 1 meV of each other. Near Γ they have no splitting that is linear in k, or one with a coefficient under 0.05 eV Å. The fit gives about 0.024, which is too small to be resolved here."]}, "run_times": {"this_property": ["r²SCAN+SOC single point with band energies (8 atoms, 4×4×4 k-mesh, with a search for the band edges over many further k-points): 8 s on 16 vCPUs (Intel Xeon)."]}}